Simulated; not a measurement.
{"material": "monolayer GeSe on TiTe₂", "family": "contacts to monolayer semiconductors", "design": {"channel": "GeSe", "contact": "TiTe2", "face": null}, "system": "monolayer GeSe on TiTe₂", "channel": "GeSe", "contact": "TiTe₂", "contact_structure": "1T", "contact_face": "(0001)", "method": "One unstrained sheet on a slab of the contact, relaxed in r²SCAN+rVV10 by our DFT code, with 0.1 eV of Gaussian smearing, from a structure that the learned potential PET-MAD had chosen and relaxed. The free sheet's HSE06 band edges, with spin–orbit shifts from r²SCAN in VASP, are placed by the electrostatic potential at the sheet's innermost atoms. The values are the cells' weighted mean.", "check_against_measurements": {"summary": "Against published spectra of 18 monolayers on clean conductors (such as those of Bruix et al.), hole barriers were 0.20 eV off (root mean square, and 0.64 at worst), and the change from one channel to another 0.13 eV off, while three monolayer transistors' electron barriers (Xing et al. and Liu et al.) were 0.16 to 0.63 eV under the calculated ones. The change from one contact to another is much less sure: in those spectra it was 0.23 eV off, no better than predicting no change (0.20), and in devices, mostly of thicker flakes that were calculated as one sheet, it was 0.34 eV off against 0.42, a gain that rests on one laboratory's series, with only 5 of 14 large calculated changes measured at half their size or more. One more measured contact gave no result, as its relaxation didn't settle. A later comparison, with one spectrum each of MoSSe, WSSe, PtTe₂, phosphorene, arsenene and PbI₂ (such as that of Sakano et al.), was worse: their hole barriers were 0.38 eV off (0.73 for phosphorene), and a change of channel 0.41 eV, against 0.73 for predicting none. Beyond those, only the dichalcogenides of Mo and W, PtSe₂, InSe and GaSe were compared. The other properties, the metallic compounds and most of the other contacts weren't.", "properties": {"electron barrier": {"bar": "missed, with an error of 0.23 eV in a change of contact in spectra, against 0.20 for predicting no change, though it met the bar in devices and, over all the spectra, for a change of channel", "least_change_taken_as_resolved": "0.45 eV"}, "hole barrier": {"bar": "missed, with an error of 0.23 eV in a change of contact in spectra, against 0.20 for predicting no change, though it met the bar in devices and, over all the spectra, for a change of channel", "least_change_taken_as_resolved": "0.45 eV"}}, "failed": {"a barrier's change between two contacts, against spectra": "an error in a change of 0.23 eV, against a bar of 0.40 and 0.20 for predicting no change, though it beat that against devices"}}, "limits": "This is an ideal, clean and static contact to an undoped sheet, unlike a metal that is evaporated straight onto one. The free sheet's edges are moved rigidly, which leaves out the contact's screening of the gap and the mixing of their states. Barriers read from transistors can be far lower. Only pure Fe, Co and Ni have spin, and no charge density wave is looked for, though a contact's free top layer can relax into one. The sheet can shift one thin slab's work function by up to about 0.3 eV.", "definitions": "The electron barrier is the sheet's conduction edge less the Fermi level, and the hole barrier the Fermi level less its valence edge. The spacing is between the two facing planes of atoms. The work of separation parts the two without letting either relax.", "free_sheet": {"structure": "puckered", "lattice_A": [3.768, 4.628], "ionisation_energy_eV": 5.114, "electron_affinity_eV": 3.244}, "values": {"electron_barrier_eV": 1.603, "hole_barrier_eV": 0.268, "work_function_of_slab_underside_eV": 5.008, "vacuum_level_change_on_adding_sheet_eV": -0.091, "rigid_work_of_separation_J_per_m2": 0.331, "spacing_between_outer_planes_A": 3.413}, "cells": [{"contact_thickness": "2 layers", "contact_strains": [0.0447, -0.0384], "area_A2": 87.2, "weight": 1, "values": {"electron_barrier_eV": 1.603, "hole_barrier_eV": 0.268, "work_function_of_slab_underside_eV": 5.008, "vacuum_level_change_on_adding_sheet_eV": -0.091, "rigid_work_of_separation_J_per_m2": 0.331, "spacing_between_outer_planes_A": 3.413}, "largest_force_eV_per_A": 0.015, "structure_from_learned_potential": {"cell_A": [[3.768, 0.0, 0.0], [0.0, 23.139, 0.0], [0.0, 0.0, 30.303]], "symbols": ["Ge", "Ge", "Se", "Se", "Ge", "Ge", "Se", "Se", "Ge", "Ge", "Se", "Se", "Ge", "Ge", "Se", "Se", "Ge", "Ge", "Se", "Se", "Te", "Te", "Te", "Te", "Te", "Te", "Te", "Ti", "Ti", "Ti", "Ti", "Ti", "Ti", "Ti", "Te", "Te", "Te", "Te", "Te", "Te", "Te", "Te", "Te", "Te", "Te", "Te", "Te", "Te", "Ti", "Ti", "Ti", "Ti", "Ti", "Ti", "Ti", "Te", "Te", "Te", "Te", "Te", "Te", "Te"], "positions_A": [[2.792, 4.053, 20.5], [4.712, 6.401, 23.124], [2.822, 4.672, 22.964], [4.731, 6.939, 20.648], [2.848, 8.669, 20.43], [4.71, 11.024, 23.092], [2.83, 9.303, 22.883], [4.696, 11.675, 20.65], [2.812, 13.416, 20.626], [4.693, 15.611, 23.303], [2.81, 13.88, 23.146], [4.687, 16.104, 20.814], [2.8, 17.826, 20.508], [4.652, 20.293, 23.057], [2.775, 18.563, 22.92], [4.633, 20.858, 20.592], [2.754, 22.602, 20.478], [4.656, 24.88, 23.151], [2.772, 23.15, 22.964], [4.673, 25.455, 20.687], [2.345, 19.888, 17.144], [0.705, 16.614, 17.145], [2.845, 13.288, 17.178], [1.222, 9.947, 17.171], [3.365, 6.66, 17.146], [1.782, 3.379, 17.149], [0.187, 0.055, 17.159], [0.507, 18.793, 15.423], [2.634, 15.484, 15.456], [1.01, 12.145, 15.487], [3.15, 8.853, 15.453], [1.536, 5.569, 15.428], [3.717, 2.248, 15.457], [2.125, 22.07, 15.452], [2.438, 17.667, 13.725], [0.805, 14.351, 13.766], [2.942, 11.065, 13.762], [1.325, 7.762, 13.726], [3.487, 4.442, 13.733], [1.89, 1.142, 13.749], [0.284, 20.989, 13.724], [2.153, 19.834, 10.431], [0.538, 16.528, 10.431], [2.692, 13.222, 10.431], [1.077, 9.917, 10.431], [3.23, 6.611, 10.431], [1.615, 3.306, 10.431], [0.0, 0.0, 10.431], [0.359, 18.732, 8.719], [2.512, 15.426, 8.719], [0.897, 12.121, 8.719], [3.05, 8.815, 8.719], [1.436, 5.509, 8.719], [3.589, 2.204, 8.719], [1.974, 22.037, 8.719], [2.333, 17.63, 7.0], [0.718, 14.324, 7.0], [2.871, 11.019, 7.0], [1.256, 7.713, 7.0], [3.409, 4.408, 7.0], [1.794, 1.102, 7.0], [0.179, 20.936, 7.0]]}, "structure_after_dft": {"cell_A": [[3.768, 0.0, 0.0], [0.0, 23.139, 0.0], [0.0, 0.0, 30.303]], "symbols": ["Ge", "Ge", "Se", "Se", "Ge", "Ge", "Se", "Se", "Ge", "Ge", "Se", "Se", "Ge", "Ge", "Se", "Se", "Ge", "Ge", "Se", "Se", "Te", "Te", "Te", "Te", "Te", "Te", "Te", "Ti", "Ti", "Ti", "Ti", "Ti", "Ti", "Ti", "Te", "Te", "Te", "Te", "Te", "Te", "Te", "Te", "Te", "Te", "Te", "Te", "Te", "Te", "Ti", "Ti", "Ti", "Ti", "Ti", "Ti", "Ti", "Te", "Te", "Te", "Te", "Te", "Te", "Te"], "positions_A": [[2.802, 4.064, 20.404], [4.719, 6.394, 23.035], [2.828, 4.668, 22.876], [4.745, 6.977, 20.572], [2.858, 8.712, 20.408], [4.71, 11.016, 23.066], [2.83, 9.295, 22.877], [4.691, 11.675, 20.625], [2.805, 13.417, 20.623], [4.68, 15.612, 23.285], [2.797, 13.884, 23.147], [4.669, 16.125, 20.798], [2.782, 17.839, 20.498], [4.636, 20.302, 23.02], [2.756, 18.574, 22.914], [4.616, 20.834, 20.55], [2.734, 22.577, 20.42], [4.656, 24.902, 23.033], [2.77, 23.173, 22.895], [4.679, 25.463, 20.564], [2.373, 19.905, 17.146], [0.734, 16.608, 17.149], [2.869, 13.276, 17.161], [1.232, 9.943, 17.148], [3.371, 6.657, 17.112], [1.796, 3.378, 17.089], [0.215, 0.073, 17.127], [0.529, 18.795, 15.438], [2.662, 15.482, 15.456], [1.024, 12.151, 15.466], [3.16, 8.856, 15.42], [1.538, 5.567, 15.39], [3.728, 2.251, 15.398], [2.145, 22.083, 15.427], [2.459, 17.662, 13.755], [0.824, 14.352, 13.778], [2.957, 11.063, 13.756], [1.327, 7.761, 13.717], [3.486, 4.44, 13.708], [1.903, 1.124, 13.721], [0.309, 20.968, 13.736], [2.153, 19.834, 10.48], [0.538, 16.528, 10.48], [2.692, 13.222, 10.48], [1.077, 9.917, 10.48], [3.23, 6.611, 10.48], [1.615, 3.306, 10.48], [0.0, 0.0, 10.48], [0.359, 18.732, 8.785], [2.512, 15.426, 8.785], [0.897, 12.121, 8.785], [3.05, 8.815, 8.785], [1.436, 5.509, 8.785], [3.589, 2.204, 8.785], [1.974, 22.037, 8.785], [2.333, 17.63, 7.071], [0.718, 14.324, 7.071], [2.871, 11.019, 7.071], [1.256, 7.713, 7.071], [3.409, 4.408, 7.071], [1.794, 1.102, 7.071], [0.179, 20.936, 7.071]]}}], "run_times": ["starting structure from the learned potential PET-MAD (62 atoms): 38 s on 16 vCPUs (AMD EPYC).", "r²SCAN+rVV10 relaxation in our DFT code (62 atoms): 637 s on 16 vCPUs (AMD EPYC).", "r²SCAN+rVV10 single point in our DFT code (62 atoms): 147 s on 16 vCPUs (Intel Xeon).", "r²SCAN+rVV10 single points on the whole and its two parts in our DFT code (62 atoms): 684 s on 16 vCPUs (Intel Xeon)."]}